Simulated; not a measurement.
{"formula": "CsSnCl3", "space_group": "Pm-3m", "property": "relaxed structure and ground state", "method": {"name": "AM05", "program": "VASP 6.6.1", "in_general": "The crystal is relaxed with density functional theory in VASP, a plane-wave PAW code, using AM05, a GGA functional, with spin. DFT starts from a learned potential's guess (PET-MAD or PET-OMat) where that lies near the starting structure, and from the starting structure too where the guess goes far. A few collinear magnetic orders are tried wherever a moment survives, and the relaxation keeps the starting symmetry unless such an order lowers it. All this is at 0 K, for perfectly ordered crystals, without zero-point energy, spin–orbit coupling, a Hubbard U or long-range dispersion forces. VASP gives the energies, forces and stresses, and our own optimiser moves the atoms and the cell, with the stress corrected for the finite cutoff."}, "structure": {"cell": {"a": 5.572}, "sites": [["Cs", "1a", 0, 0, 0], ["Sn", "1b", 0.5, 0.5, 0.5], ["Cl", "3c", 0, 0.5, 0.5]], "relaxed_in": "AM05", "starting_structure": "a calculated one from the Materials Project", "before_relaxation": {"space_group": "Pm-3m", "cell": {"a": 5.565}, "sites": [["Cs", "1a", 0, 0, 0], ["Sn", "1b", 0.5, 0.5, 0.5], ["Cl", "3c", 0, 0.5, 0.5]]}}, "values": {"volume_Å3_per_atom": 34.59, "density_g_per_cm3": 3.44, "band_gap_eV": 0.8, "least_direct_gap_eV": 0.8, "magnetic_order": "none"}, "notes_on_the_results": {"notes": ["Relaxed CsSnCl₃: space group Pm-3m, 5 atoms in the primitive cell, 34.59 Å³ per atom, 3.44 g/cm³", "Neighbours: Cs has 12 Cl at 3.94 Å [CsCl₁₂ cuboctahedron]. Sn has 6 Cl at 2.79 Å [SnCl₆ octahedron]. Cl has 2 Sn at 2.79 Å (180° apart) and 4 Cs at 3.94 Å.", "Elemental Cl couldn't be calculated in AM05, so there is no formation energy.", "Magnetism: no moments survive from a start with parallel spins.", "Band gap (AM05): 0.80 eV, direct, at R."]}, "run_times": {"this_calculation": ["VASP, AM05 single point (5 atoms, 32 k-points, spin-polarised, light settings): 19 s on 16 vCPUs (AMD EPYC).", "The learned potential PET-OMat, finite-difference Hessian to precondition DFT's relaxation, 2 runs (5 atoms): 12 to 21 s each on 4 vCPUs (AMD EPYC).", "VASP, AM05 relaxation, 2 runs (5 atoms, 3 steps): 35 s (54 k-points) and 45 s (108 k-points) on 16 vCPUs (AMD EPYC).", "VASP, AM05 single point with band energies (5 atoms, 54 k-points, bands at 48 k-points): 36 s on 16 vCPUs (Intel Xeon).", "Together these used 38 vCPU-minutes."]}}